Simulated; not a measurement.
{"formula": "MgGa2Se2S2", "space_group": "R-3m", "property": "one free layer's structure and bands, and the energy to peel it off the crystal", "method": {"name": "r²SCAN+rVV10, with HSE06 for the gap that is marked so", "program": "dft", "known_error": "In our tests its exfoliation energies lay within the wide scatter of measurements for three crystals and 35% under the one measurement for a fourth, the gaps of 11 monolayers were on average a fifth narrower than tunnelling spectra give on a substrate (which itself narrows them), and the ionisation energies of three dichalcogenides were within 0.15 eV of the usual values on a substrate, so that with the narrow gaps their affinities came out 0.4 to 0.6 eV too large, while wide-gap BN's ionisation energy was 1.5 eV too small. Those tests were all without HSE06."}, "notes": ["The layer's values leave out spin–orbit coupling.", "The shortest contact between the crystal's layers is Se–Se.", "The layer was relaxed with about 14 Å of vacuum between its images, keeping its symmetry, and wasn't tested for distortions or unstable vibrations. Its cell is converged to about 0.3% by its stress, with any steps made between relaxations in fixed cells.", "The space group and the ground state are the bulk crystal's, as are the sizes of the errors in the later notes, though their warnings about the method hold for the layer too.", "The remaining notes are on the crystal's structure and ground state.", "The gap in r²SCAN+rVV10 is typically 20 to 30% too narrow, by our tests."], "caution": "Some of these results are doubtful; see the notes after them.", "structure": {"free_layer": {"layer_group_in_its_standard_setting": "p-3m1", "cell": {"a": 3.806, "b": 3.806, "gamma": 120.0}, "columns": ["element", "x", "y", "height_Å"], "atoms": [["Mg", 0.0, 0.0, 0.0], ["Ga", 0.3333, 0.6667, -3.505], ["Ga", 0.6667, 0.3333, 3.505], ["Se", 0.0, 0.0, -4.614], ["Se", 0.0, 0.0, 4.614], ["S", 0.3333, 0.6667, -1.321], ["S", 0.6667, 0.3333, 1.321]], "relaxed_in": "r²SCAN+rVV10"}, "bulk_crystal": {"cell": {"a": 3.806, "c": 37.604}, "sites": [["Mg", "3a", 0, 0, 0], ["Ga", "6c", 0, 0, 0.2401], ["Se", "6c", 0, 0, 0.1227], ["S", "6c", 0, 0, 0.2982]], "relaxed_in": "r²SCAN+rVV10", "starting_structure": "a calculated one, made by putting other elements into a structure from the Materials Project or the Crystallography Open Database and relaxing it with the learned potential PET-OMat"}}, "values": {"exfoliation_energy_meV_per_Å2": 15.6, "exfoliation_energy_meV_per_atom": 28, "layer_band_gap_eV": 2.07, "layer_gap_is_direct": true, "layer_valence_top_at": "Γ", "layer_conduction_bottom_at": "Γ", "layer_band_gap_hse06_eV": 2.62, "layer_ionisation_energy_eV": 5.82, "layer_electron_affinity_eV": 3.75, "layer_magnetic_order": "none", "layer_thickness_between_outermost_nuclei_Å": 9.23, "layer_strain_when_freed_percent": 0.0, "layer_spacing_in_the_crystal_Å": 12.53, "shortest_contact_between_layers_Å": 3.97}, "ground_state": {"method": "r²SCAN+rVV10", "program": "dft", "energy_above_hull_meV_per_atom": 0, "magnetic_order": "none"}, "notes_on_the_results": {"notes": ["Where the edges lie is less sure than the gap, since other valleys may come close.", "In HSE06, by the DFT code, at the same positions and without spin–orbit coupling, the layer's gap is 2.62 eV, direct or nearly so. The crystal's gap in HSE06 is 2.38 eV."]}, "run_times": {"this_property": ["r²SCAN+rVV10 single point, 5 runs (7 atoms): from 5 s to 13 s (both of those: 108 k-points) on 4 vCPUs (AMD EPYC), summing to 44 s.", "r²SCAN+rVV10 relaxation in a fixed cell, 2 runs (7 atoms, 36 k-points, cell with vacuum): 8 s (2 steps) and 13 s (5 steps) on 4 vCPUs (AMD EPYC).", "r²SCAN+rVV10 single point with band energies, 6 runs (7 atoms, 36 k-points, cell with vacuum): from 6 s to 13 s (both of those: bands at 12 k-points) on 4 vCPUs (AMD EPYC), summing to 60 s.", "HSE06 single point with band energies, 2 runs (7 atoms): 13 s (36 k-points, bands at 3 k-points, cell with vacuum) and 14 s (100 k-points, bands at 2 k-points) on 16 vCPUs (AMD EPYC).", "Together these used 16 vCPU-minutes."]}}